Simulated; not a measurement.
{"formula": "V2NiRh", "space_group": "I4/mmm", "property": "Bader charges", "method": {"name": "r²SCAN, with Bader's analysis of the density", "program": "our DFT code", "known_error": "In our tests on over 100 crystals, our DFT code's and VASP's mean charges of an element differed by 0.01 e in the median, and by about 0.3 e at most, in perchlorates, where our DFT code's match a calculation with all the electrons."}, "notes": ["A Bader charge is not an oxidation state: in a salt it's usually smaller, and in an alloy it also counts how the atoms share the space.", "Our own script averages the atoms' charges, and gives any maximum of the density on a bond between two like atoms of a non-metal or metalloid to those atoms.", "Electrons between the atoms, as in an electride, count as an atom's unless the density has a maximum there."], "values": {"mean_charges_e": {"V": 0.91, "Ni": -0.63, "Rh": -1.2}, "mean_basin_volumes_Å3": {"V": 10.0, "Ni": 12.8, "Rh": 17.2}}, "structure": {"cell": {"a": 3.681, "c": 7.381}, "sites": [["V", "4d", 0, 0.5, 0.25], ["Ni", "2a", 0, 0, 0], ["Rh", "2b", 0, 0, 0.5]], "relaxed_in": "r²SCAN", "starting_structure": "a calculated one from the Alexandria database"}, "ground_state": {"method": "r²SCAN", "program": "our DFT code", "energy_above_hull_meV_per_atom": 38, "magnetic_order": "none"}, "run_times": {"this_property": ["Our DFT code, r²SCAN single point with Bader charges (4 atoms, 4,500 k-points): 38 s on 4 vCPUs (Intel Xeon)."]}}